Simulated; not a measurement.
{"formula": "GeO2", "space_group": "C222_1", "property": "refractive index and optical absorption", "method": {"name": "r²SCAN by independent particles, moved to HSE06's gap, without excitons, local fields, phonons or spin–orbit coupling", "program": "dft", "known_error": "In our tests on 54 crystals with direct gaps over 1.2 eV, it missed the refractive index measured below the gap by 3% on average, while Abbe numbers were about a quarter too high, and absorption near the edge was often only half the measured."}, "notes": ["The remaining notes are on the crystal's structure and ground state.", "The gap in r²SCAN is typically 20 to 30% too narrow, by our tests."], "structure": {"cell": {"a": 5.017, "b": 9.028, "c": 8.578}, "sites": [["Ge", "8c", 0.1165, 0.1622, 0.4367], ["O", "4a", 0.7284, 0, 0], ["O", "4b", 0, 0.1375, 0.25], ["O", "8c", 0.1443, 0.1981, 0.9338]], "relaxed_in": "r²SCAN", "starting_structure": "a calculated one from the Alexandria database"}, "values": {"refractive_index_at_long_wavelengths": 1.59, "electronic_permittivity": 2.51, "refractive_index_at_589_nm": 1.6, "birefringence_at_long_wavelengths": 0.005, "birefringence_at_589_nm": 0.004, "abbe_number": 51, "onset_of_direct_absorption_at_1_per_μm_eV": 6.07, "onset_above_band_gap_eV": 0.57, "onset_of_direct_absorption_at_10_per_μm_eV": 6.41, "direct_absorption_at_589_nm_per_μm": 0, "efficiency_of_an_ideal_solar_cell_0.5_μm_thick_by_direct_absorption_percent": 0.0}, "measured": ["Measured on GeO2 (P42/mnm): electronic permittivity 4.1 (in the basal plane).", "Measured on GeO2 (P42/mnm): electronic permittivity 4.4 (along c).", "Measured on GeO2 (amorphous): refractive index 1.607 (at 589 nm).", "Measured on GeO2 (amorphous): refractive index 1.6.", "Measured on GeO2 (hexagonal, P3121): size of the birefringence 0.04."], "ground_state": {"method": "r²SCAN", "program": "dft", "energy_above_hull_meV_per_atom": 100, "magnetic_order": "none"}, "notes_on_the_results": {"notes": ["Every transition is moved up by 1.25 eV, which makes the least direct gap 5.53 eV, as in HSE06. That is also its band gap, to within 0.02 eV.", "The transition across r²SCAN's least direct gap, at Γ, is forbidden or nearly so: its Kane energy 2|p|²/m is under 0.01 eV. The first transition at that point whose mean Kane energy is 1 eV or more lies 0.54 eV higher.", "Direct absorption that is under 1 per μm, but can still matter in a thick piece, begins at the least direct gap of 5.53 eV.", "Some polarisation reaches 1 per μm at 6.06 eV, and at 6.16 eV all of them do, a spread of 0.10 eV. By axis, it is first reached at 6.15 eV along a, 6.06 eV along b and 6.16 eV along c.", "Up to 13 eV, the mean ε₂, smoothed by 0.1 eV, has peaks of 2.2 at 8.1 eV and 2.9 at 11.9 eV.", "The onsets share the error of HSE06's gap. In our tests on crystals other than halides to which it gave 4 to 6 eV, HSE06 missed 14 measured band gaps by 0.4 eV on average, nearly always too narrow, and 28 edges of absorption by as much, either way.", "The remaining notes are on the crystal's structure and ground state.", "The crystal lies 100 meV per atom above another structure of this formula, one from the Materials Project in space group P4_2/mnm."]}, "run_times": {"this_property": ["HSE06 single point (12 atoms, 32 k-points): 13 s on 16 vCPUs (AMD EPYC).", "r²SCAN single point with independent-particle optics (12 atoms, 108 k-points, 93 bands, k·p interpolation between the k-points): 47 s on 4 vCPUs (AMD EPYC).", "r²SCAN single point with independent-particle optics (12 atoms, 108 k-points, 1 k-point for the optics, 23 empty bands): 10 s on 4 vCPUs (AMD EPYC).", "Together these used 7.3 vCPU-minutes."]}}